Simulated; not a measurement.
{"formula": "SrCaTiNbO6", "space_group": "F-43m", "property": "optical response and colour of a metal", "method": {"name": "r²SCAN+U (U = 1.4 eV on Ti)", "program": "dft", "known_error": "In our tests on 21 metals, its reflectance near 633 nm missed the measured one by 4 percentage points in the median, but by 19 to 28 in copper, TiN and AuAl₂, and in an earlier test by 38 in VN."}, "notes": ["The spectrum is that of independent particles, without local fields or spin–orbit coupling. The free electrons' damping isn't calculated, but taken as 0.1 eV. The transitions between bands are smeared by 0.1 eV, and their lifetimes, which would smooth peaks and dips, are left out.", "A reflectance is a flat surface's at normal incidence, and the colour is that of its mirror reflection in daylight. They and ε are means over polarisations. The film is free-standing and has that mean ε, and the sunlight is AM1.5G. The sphere is far smaller than the wavelength, and a value for a range is a mean over photon energy. The dip is the lowest clear local minimum from 390 to 750 nm, and its place is only rough.", "These are the figures of the magnetic order that is given, and can change much with that order. The plasma energy and colour can be far off if the moments are false.", "The lowest plasmon is taken as the first energy at which ε₁ rises through zero with an ε₂ under 2, or under 5 if that zero is sharp. The strongest peak of energy loss can lie far higher.", "The remaining notes are on the crystal's structure and ground state.", "r²SCAN+U can choose the wrong magnetic order, or give one to a crystal that really has none."], "caution": "The crystal's structure or ground state is in some doubt; see the notes after the results.", "values": {"unscreened_plasma_energy_of_free_electrons_eV": 3.56, "lowest_plasmon_eV": 1.66, "interband_onset_eV": null, "width_of_clear_window_above_plasmon_eV": 2.81, "reflectance_percent": {"450 nm": 8, "550 nm": 5, "633 nm": 1, "650 nm": 0}, "permittivity_at_633_nm": {"ε1": 1.5, "ε2": 0.18}, "dip_in_reflectance": {"wavelength_nm": 670, "reflectance_percent": 0}, "interband_ε2": {"0.5 eV": 0.82, "0.75 eV": 0.22, "1 eV": 0.08, "1.25 eV": 0.03, "1.5 eV": 0.02, "2 eV": 0.01, "3 eV": 0.21, "5 eV": 3.9}, "colour_CIELAB": {"L*": 26, "a*": -10, "b*": -15, "C*": 18}, "sunlight_absorbed_by_an_opaque_piece_percent": 58, "daylight_through_a_10_nm_film_percent": 96, "absorption_of_a_small_sphere_in_water_um2_per_um3": {"400 to 700 nm": 1.9, "700 to 1350 nm": 35}, "mean_interband_ε2_from_800_to_2500_nm": 0.16}, "structure": {"cell": {"a": 7.904}, "sites": [["Sr", "4a", 0, 0, 0], ["Ca", "4b", 0.5, 0.5, 0.5], ["Ti", "4c", 0.25, 0.25, 0.25], ["Nb", "4d", 0.75, 0.75, 0.75], ["O", "24g", 0.0018, 0.25, 0.25]], "relaxed_in": "r²SCAN+U (U = 1.4 eV on Ti)", "starting_structure": "a calculated one from the Materials Project"}, "ground_state": {"method": "r²SCAN+U", "program": "dft", "energy_above_hull_meV_per_atom": 53, "magnetic_order": "ferromagnetic", "kind_of_order_is_decided_in_this_method": false}, "notes_on_the_results": {"notes": ["With the transitions between bands, the lowest plasmon lies at 1.66 eV, where the mean ε₁ rises through zero and ε₂, with the free electrons' part, is 0.28.", "Up to 8 eV, the mean ε₂ of the transitions between bands has local peaks of 0.42 at 2.5 eV and 7.4 at 5.7 eV. It is already over 1 at 0.3 eV, the lowest energy that is looked at, so no onset is given. But it falls under 1 higher up. Counting only energies below 5 eV, it stays there longest from 0.48 eV, and that stretch ends at 4.47 eV. It stays under 1 from the plasmon up to 4.47 eV, which is a clear window of 2.81 eV.", "Between 0.5 and 5 eV, a small sphere of it in water absorbs with its most prominent peak at 1.27 eV, where its cross-section for each volume is 211 μm² per μm³ and ε is −3.5 + 0.65i. The sphere's plasmon needs ε₁ near −3.5 and a small ε₂.", "The remaining notes are on the crystal's structure and ground state.", "The magnetic order is undecided, since the lowest states are too close to rank with confidence.", "The crystal comes out as a metal with its U, which suits insulators: a U favours moments, and an order of charges or orbitals that would open a gap can be missed."]}, "run_times": {"this_property": ["r²SCAN+U single point with independent-particle optics (10 atoms, 9×9×9 k-mesh, 103 bands, k·p interpolation between the k-points, spin-polarised): 57 s on 4 vCPUs (AMD EPYC)."]}}